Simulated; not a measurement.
{"formula": "MnNiAs4", "space_group": "P2/m", "property": "magnetic ordering temperature, exchange couplings and magnons", "method": {"name": "r²SCAN linear response, with a classical Monte Carlo", "program": "The DFT code and UppASD 6.0.2"}, "notes": ["These values belong to the calculated collinear order, which may well not be the real one, and another order would have others.", "The spins are turned slightly, with all the electrons free to relax, and the energy is mapped on E = −Σ J e·e over pairs of unit vectors, so a positive J favours parallel spins.", "The Curie–Weiss temperature is much rougher than an ordering temperature, and can have the wrong sign where couplings compete.", "A coupling's neighbours are the number of such pairs that an atom of its first site has, on average.", "The remaining notes are on the crystal's structure and ground state.", "r²SCAN can give a metal moments that are too large, or that the real one lacks, and can choose the wrong order."], "caution": "Some of these results are doubtful; see the notes after them.", "values": {"neel_temperature_K": 276, "mean_field_temperature_K": 348, "curie_weiss_temperature_K": 38, "model_keeps_the_order": true, "magnon_bandwidth_meV": 97, "fastest_magnon_speed_km_per_s": 26, "slowest_magnon_speed_km_per_s": 19, "mean_spins_with_what_they_induce_μB": {"Mn": 2.67}, "chief_couplings": [{"pair": "Mn–Mn", "distance_Å": 3.48, "neighbours": 2, "spins": "parallel", "J_meV": 13.0}, {"pair": "Mn–Mn", "distance_Å": 4.97, "neighbours": 2, "spins": "opposed", "J_meV": -3.2}, {"pair": "Mn–Mn", "distance_Å": 5.97, "neighbours": 2, "spins": "opposed", "J_meV": -2.8}, {"pair": "Mn–Mn", "distance_Å": 6.07, "neighbours": 4, "spins": "opposed", "J_meV": -9.9}, {"pair": "Mn–Mn", "distance_Å": 7.78, "neighbours": 2, "spins": "parallel", "J_meV": 3.4}, {"pair": "Mn–Mn", "distance_Å": 8.51, "neighbours": 4, "spins": "parallel", "J_meV": 1.7}, {"pair": "Mn–Mn", "distance_Å": 8.51, "neighbours": 4, "spins": "parallel", "J_meV": 1.0}]}, "structure": {"cell": {"a": 4.97, "b": 3.476, "c": 5.971, "beta": 90.11}, "sites": [["Mn", "1a", 0, 0, 0], ["Ni", "1h", 0.5, 0.5, 0.5], ["As", "2m", 0.2002, 0, 0.38], ["As", "2n", 0.315, 0.5, 0.8637]], "relaxed_in": "r²SCAN", "starting_structure": "a calculated one from the Open Quantum Materials Database"}, "ground_state": {"method": "r²SCAN", "program": "dft", "energy_above_hull_meV_per_atom": 27, "magnetic_order": "antiferromagnetic"}, "notes_on_the_results": {"notes": ["In this calculation it is a metal.", "All of one atom's couplings add up to: Mn +89.9 meV. In such a sum each counts as positive where it favours this order. The model fades them out between 12 and 24 Å, and each sum is of the faded ones, though the chief couplings are given whole. In the model, parallel spins lie 40 meV per spin above this order, with the structure held.", "In the model this order is stable against every small turn, so no spiral, canting or other order lies lower.", "The magnons are from linear spin-wave theory without anisotropy. The higher magnons would be broadened by the electrons' spin flips.", "The response is on a k-mesh of 448 points, with a smearing of 0.1 eV.", "A metal's distant couplings converge slowly. In our test on 142 metals of up to 16 atoms, by the force theorem, a k-mesh 1.5 times as fine, with the couplings faded out by 36 Å, changed the mean-field temperature by a median 1%. It changed those stiffnesses and magnon speeds that we would give as values by a median 3%, and one in ten by over 14%, and it reversed the order's stability against small turns in 9 of the metals.", "The remaining notes are on the crystal's structure and ground state.", "The crystal's relaxation moved far from the starting structure."]}, "run_times": {"this_property": ["r²SCAN single point (12 atoms, 72 k-points, spin-polarised, light settings): 15 s on 4 vCPUs (AMD EPYC).", "r²SCAN single point with exchange couplings (12 atoms, 448 k-points, spin-polarised): 4.8 min on 16 vCPUs (Intel Xeon).", "UppASD, classical Heisenberg Monte Carlo temperature scan with the model's ground state and spin waves (2 spins and 556 couplings per cell, supercells of some thousands of spins): 5.7 min on 2 vCPUs (Intel Xeon).", "Together these used 89 vCPU-minutes."]}}